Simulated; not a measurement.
{"formula": "Y8GaTe4S3", "space_group": "R-3m", "property": "orbital make-up of the electronic states", "method": {"name": "r²SCAN+rVV10, with Löwdin's projections of the states", "program": "our DFT code", "known_error": "In our tests on 61 crystals, our DFT code and VASP agreed within 0.05 eV on a centre and 1 point on a share nine times in ten, but another choice of orbitals often changes a share by 10 to 60% of itself, and typically moves a centre by 0.1 eV, or by 0.3 for an early metal's d and 0.7 for a metal's p."}, "notes": ["Our DFT code projects the states on free atoms' orbitals, made orthogonal by Löwdin's method, and our own script averages over energy, so counts and shares are approximate.", "A shell's centre is the mean energy of the middle 80% of its filled states, over all its element's atoms, and its marks are the means around their 10% and 90% points. Its count includes its share of the bonds, so a formally empty shell has one too.", "Energies are from the Fermi level, and states are counted down to −17 eV. A shell may have gaps between its marks, so its centre is a mean and needn't be a level. Weight in a distant band can pull a mark far out, and the centre too.", "Densities of states are of both spins, and are converged to about 5%, except beside narrow peaks and in dips. Those at the Fermi level are averaged over about 0.1 eV, so beside a steep edge they take in its tail.", "The rest of the states lies in shells that aren't named, such as most elements' outer s, or in no orbital, as between the atoms. Most metals' empty p shells aren't projected on, so their neighbours' counts and shares take in part of that weight.", "The d shell of Y is wide enough to take in part of the neighbours' states, so its weight in the filled states and at the Fermi level can be too high.", "These states are calculated without spin–orbit coupling, which would split Te 5p."], "structure": {"cell": {"a": 8.205, "c": 20.969}, "sites": [["Y", "6c", 0, 0, 0.2649], ["Y", "18h", 0.1669, 0.8331, 0.5955], ["Ga", "3a", 0, 0, 0], ["Te", "3b", 0, 0, 0.5], ["Te", "9d", 0.5, 0, 0.5], ["S", "9e", 0.5, 0, 0]], "relaxed_in": "r²SCAN+rVV10", "starting_structure": "a calculated one from the Alexandria database"}, "values": {"filled_shells": {"Y 4d": {"electrons_per_atom": 2.1, "centre_eV": null, "lower_mark_eV": null, "upper_mark_eV": -0.4}, "Ga 4s": {"electrons_per_atom": 1.2, "centre_eV": -6.33, "lower_mark_eV": -6.8, "upper_mark_eV": -4.7}, "Ga 4p": {"electrons_per_atom": 2.6, "centre_eV": -1.4, "lower_mark_eV": -3.5, "upper_mark_eV": -0.6}, "Te 5s": {"electrons_per_atom": 1.6, "centre_eV": -12.46, "lower_mark_eV": -12.8, "upper_mark_eV": -11.9}, "Te 5p": {"electrons_per_atom": 4.6, "centre_eV": -4.06, "lower_mark_eV": -5.5, "upper_mark_eV": -2.8}, "S 3p": {"electrons_per_atom": 4.6, "centre_eV": -5.41, "lower_mark_eV": -6.2, "upper_mark_eV": -4.3}}, "states_at_the_fermi_level_per_eV_per_atom": 0.26, "mean_states_per_eV_per_atom_in_ranges_from_the_fermi_level": {"−1.5 to 0 eV": 0.38, "−0.3 to 0 eV": 0.35, "0 to 0.3 eV": 0.35, "0 to 1.5 eV": 0.52}, "shares_at_the_fermi_level_percent": {"Y 4d": 80, "Te 5p": 6, "Ga 4p": 4, "S 3p": 3, "the rest": 7}, "states_at_the_fermi_level_per_eV_per_atom_of_its_element": {"Y 4d": 0.41, "Ga 4s": 0.003, "Ga 4p": 0.15, "Te 5s": 0.004, "Te 5p": 0.063, "S 3p": 0.034}}, "ground_state": {"method": "r²SCAN+rVV10", "program": "our DFT code", "energy_above_hull_meV_per_atom": 23, "magnetic_order": "none"}, "notes_on_the_results": {"notes": ["Part of Y 4d lies far down, among the s bands, which pull its lower mark down to −9.2 eV, and can pull its centre too, which comes out at −3.25 eV, so neither is given as a value.", "Within 1.5 eV of the Fermi level the density of states, per eV and atom and averaged over about 0.1 eV, is highest (0.87) at the upper end of that range. Within 1.5 eV of the Fermi level it is lowest (0.19) at −0.85 eV."]}, "run_times": {"this_property": ["Our DFT code, r²SCAN+rVV10 single point with density of states (16 atoms, 6×6×6 k-mesh, 10×10×10 k-mesh for the density of states): 25 s on 16 vCPUs (AMD EPYC)."]}}